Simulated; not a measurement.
{"formula": "CrNbS5", "space_group": "P2_1/m", "property": "plasma frequency and Fermi velocity", "method": {"name": "r²SCAN+rVV10", "program": "The DFT code and BoltzTraP2 26.3.1", "known_error": "In our tests on 28 metals, its plasma frequencies missed the measured ones by 13% in the median and were mostly too high, most of all in the magnets Fe and FeSn, at 1.7 and 2.6 times the measured."}, "notes": ["BoltzTraP2 interpolated the bands from 616 irreducible k-points. The sums over the Fermi surface are at 300 K, without spin–orbit coupling. The plasma frequency is Drude's, unscreened. All electrons are taken to have one mean free path λ, which isn't calculated. Correlations that make electrons heavier are left out.", "These are the figures of the magnetic order that is given, and can change much with that order.", "The remaining notes are on the crystal's structure and ground state.", "Without a U, r²SCAN+rVV10 can turn an insulating sulfide or selenide with moments into a metal, as r²SCAN did GaV₄S₈ in our tests, though most such metals had no gap in HSE06 either.", "r²SCAN+rVV10 can give a metal moments that are too large, or that the real one lacks, and can choose the wrong order."], "caution": "The crystal's structure or ground state is in some doubt; see the notes after the results.", "structure": {"cell": {"a": 8.683, "b": 3.394, "c": 9.926, "beta": 116.26}, "sites": [["Cr", "2e", 0.0752, 0.25, 0.3981], ["Nb", "2e", 0.7699, 0.25, 0.86], ["S", "2e", 0.0153, 0.25, 0.1344], ["S", "2e", 0.1365, 0.25, 0.6499], ["S", "2e", 0.3421, 0.25, 0.0162], ["S", "2e", 0.4699, 0.25, 0.2478], ["S", "2e", 0.7242, 0.25, 0.5868]], "relaxed_in": "r²SCAN+rVV10", "starting_structure": "a calculated one from the Alexandria database"}, "values": {"plasma_frequency_eV": 1.73, "rms_fermi_velocity_1e5_m_per_s": 3.02, "resistivity_times_mean_free_path_1e-16_ohm_m2": 53.0, "lowest_plasma_frequency_eV": 0.62, "highest_plasma_frequency_eV": 2.72, "resistivity_times_mean_free_path_along_best_axis_1e-16_ohm_m2": 23.2, "resistivity_times_mean_free_path_along_worst_axis_1e-16_ohm_m2": 349, "spin_polarisation_of_current_percent": 4}, "ground_state": {"method": "r²SCAN+rVV10", "program": "dft", "energy_above_hull_meV_per_atom": 4, "magnetic_order": "ferromagnetic", "kind_of_order_is_decided_in_this_method": false}, "notes_on_the_results": {"notes": ["The plasma frequency is 2.72 eV along b, 1.10 at 4° from a and 0.62 at 4° from the normal to the ab plane, with a root mean square of 1.73.", "The resistivity times λ is 23.2 × 10⁻¹⁶ Ω m² along b, 94.5 at 3° from a and 349 at 3° from the normal to the ab plane, with a harmonic mean of 53.0.", "The mean plasma frequency is 1.25 eV for the majority spin and 1.20 eV for the minority spin, which add in squares. In these sums the two spins have 0.18 and 0.06 states per eV and atom, with root-mean-square velocities of 2.50 and 4.27 × 10⁵ m/s. With one relaxation time, the current's spin polarisation is 4%, in favour of the majority spin.", "The remaining notes are on the crystal's structure and ground state.", "The magnetic order is undecided, since the lowest states are too close to rank with confidence."]}, "run_times": {"this_property": ["r²SCAN+rVV10 single point with band energies, 6 runs (14 atoms, 384 k-points, spin-polarised): from 30 s (bands at 84 k-points) to 56 s (bands at 320 k-points) on 16 vCPUs (AMD EPYC), summing to 3.9 min.", "BoltzTraP2, band interpolation and Boltzmann transport, 3 runs (14 atoms): from 4 s (8 bands, 84 irreducible k-points) to 5 s (9 bands, 616 irreducible k-points) on 4 vCPUs (AMD EPYC), summing to 13 s.", "Together these used 64 vCPU-minutes."]}}